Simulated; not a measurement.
{"formula": "Ba3YB9O18", "space_group": "P6_3/m", "property": "orbital make-up of the electronic states", "method": {"name": "r²SCAN, with Löwdin's projections of the states", "program": "our DFT code", "known_error": "In our tests on 61 crystals, our DFT code and VASP agreed within 0.05 eV on a centre and 1 point on a share nine times in ten, but another choice of orbitals often changes a share by 10 to 60% of itself, and typically moves a centre by 0.1 eV, or by 0.3 for an early metal's d and 0.7 for a metal's p."}, "notes": ["Our DFT code projects the states on free atoms' orbitals, made orthogonal by Löwdin's method, and our own script averages over energy, so counts and shares are approximate.", "A shell's centre is the mean energy of the middle 80% of its filled states, over all its element's atoms, and its marks are the means around their 10% and 90% points. Its count includes its share of the bonds, so a formally empty shell has one too.", "What a shell has below the lowest energy that is counted, as in the 2s bands of N, O and F, is left out, so its count can be short.", "Energies are from the valence-band top, and states are counted down to −12 eV, or −17 for Ba 5p. A shell may have gaps between its marks, so its centre is a mean and needn't be a level. Weight in a distant band can pull a mark far out, and the centre too.", "The shares of the highest filled and the lowest empty state are means over any states that are degenerate with them. Those within 0.3 eV can differ, since a flatter band nearby can outweigh that state.", "The empty d shell of Ba is projected on for the shares, and not for the counts.", "The d shells of Ba and Y are wide enough to take in part of the neighbours' states, so their weight in the filled states can be too high.", "These states are calculated without spin–orbit coupling, which would split Ba 5p.", "The remaining notes are on the crystal's structure and ground state.", "The gap in r²SCAN is typically 20 to 30% too narrow, by our tests."], "caution": "Some of these results are doubtful; see the notes after them.", "structure": {"cell": {"a": 7.215, "c": 16.859}, "sites": [["Ba", "2a", 0, 0, 0.25], ["Ba", "4f", "1/3", "2/3", 0.1303], ["Y", "2b", 0, 0, 0], ["B", "6h", 0.4951, 0.1165, 0.25], ["B", "12i", 0.1647, 0.4495, 0.5824], ["O", "6h", 0.0814, 0.4143, 0.25], ["O", "6h", 0.458, 0.2905, 0.25], ["O", "12i", 0.0042, 0.2495, 0.5828], ["O", "12i", 0.1234, 0.62, 0.5816]], "relaxed_in": "r²SCAN", "starting_structure": "a measured one from the Crystallography Open Database"}, "values": {"filled_shells": {"Ba 5p": {"electrons_per_atom": 5.9, "centre_eV": -9.99, "lower_mark_eV": -10.2, "upper_mark_eV": -9.1}, "Y 4d": {"electrons_per_atom": 1.1, "centre_eV": -2.64, "lower_mark_eV": -4.9, "upper_mark_eV": -0.9}, "B 2p": {"electrons_per_atom": 1.1, "centre_eV": -4.79, "lower_mark_eV": -7.5, "upper_mark_eV": -1.9}, "O 2p": {"electrons_per_atom": 5.0, "centre_eV": -2.7, "lower_mark_eV": -7.1, "upper_mark_eV": -0.6}}, "shares_within_0.3_eV_of_the_valence_band_top_percent": {"O 2p": 93, "Ba 5d": 3, "the rest": 3}, "shares_within_0.3_eV_of_the_conduction_band_bottom_percent": {"Ba 5d": 6, "Y 4d": 3, "O 2p": 3, "B 2p": 2, "the rest": 86}, "shares_of_the_highest_filled_state_percent": {"O 2p": 93, "Ba 5d": 3, "the rest": 3}, "shares_of_the_lowest_empty_state_percent": {"Ba 5d": 4, "Y 4d": 3, "B 2p": 2, "O 2p": 1, "the rest": 91}}, "ground_state": {"method": "r²SCAN", "program": "our DFT code", "energy_above_hull_meV_per_atom": 4, "magnetic_order": "none"}, "notes_on_the_results": {"notes": ["The highest energy at which Ba 5p holds most of the states is −9.83 eV, and the next band begins 1.95 eV above that.", "The rest of the states lies in shells that aren't named, such as most elements' outer s, or in no orbital, as between the atoms. At the conduction-band bottom it is so large that the named shells are a poor description. Most metals' empty p shells aren't projected on, so their neighbours' counts and shares take in part of that weight."]}, "run_times": {"this_property": ["Our DFT code, r²SCAN single point with density of states, 2 runs (62 atoms, 48 k-points, 324-point k-mesh for the density of states): 72 to 99 s each on 16 vCPUs (AMD EPYC).", "Of these, the runs added for the analysis of the shells (methods run: r²SCAN) used 19 vCPU-minutes.", "Of these, the runs added for the analysis of the band edges (methods run: r²SCAN) used 26 vCPU-minutes.", "A calculation may also rest on runs that weren't added for it."]}}